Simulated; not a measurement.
{"formula": "K3NaTh2O6", "space_group": "C2/c", "property": "electric field gradients and quadrupole couplings", "method": {"name": "r²SCAN", "program": "dft", "known_error": "In our tests on 74 crystals, 83 quadrupole couplings of various elements lay typically 10% from the measured ones, and within 25% four times in five, though small ones can be far off."}, "notes": ["The gradients are for atoms at rest. Vzz is the tensor's principal value of largest size. A coupling is the size of eQVzz/h, for the isotope's tabulated quadrupole moment Q (Stone, IAEA, INDC(NDS)-0833, 2021). A site's number counts its element's sites in the structure's order.", "Spin–orbit coupling is left out, which can move the gradients at and beside Th. In our tests it moved some heavy elements' by next to nothing, and Bi's in Bi₂Se₃ by over half.", "We haven't compared a gradient at Th1 and Th2 with measurement, so the known error doesn't cover it.", "The remaining notes are on the crystal's structure and ground state.", "The gap in r²SCAN is typically 20 to 30% too narrow, by our tests.", "With spin–orbit coupling a gap in r²SCAN is usually too narrow, so it needn't be nearer the real one than the gap without."], "caution": "Some of these results are doubtful; see the notes after them.", "values": {"sites": {"K1": {"Vzz_1e21_V_per_m2": -3.65, "asymmetry": 0.17, "isotope": "39K", "quadrupole_coupling_size_MHz": 5.33, "highest_NQR_line_MHz": 2.68}, "K2": {"Vzz_1e21_V_per_m2": -2.95, "asymmetry": 0.15, "isotope": "39K", "quadrupole_coupling_size_MHz": 4.3, "highest_NQR_line_MHz": 2.16}, "Na": {"Vzz_1e21_V_per_m2": 0.77, "asymmetry": 0.1, "Vzz_axis": "at 63° to its shortest bond (to O)", "isotope": "23Na", "quadrupole_coupling_size_MHz": 1.92, "highest_NQR_line_MHz": 0.964}, "Th1": {"Vzz_1e21_V_per_m2": 36.0, "asymmetry": 0.08, "isotope": "229Th", "quadrupole_coupling_size_MHz": 2707, "highest_NQR_line_MHz": 811}, "Th2": {"Vzz_1e21_V_per_m2": 36.0, "asymmetry": 0.02, "isotope": "229Th", "quadrupole_coupling_size_MHz": 2705, "highest_NQR_line_MHz": 811}, "O1": {"Vzz_1e21_V_per_m2": -1.56, "asymmetry": 0.89, "isotope": "17O", "quadrupole_coupling_size_MHz": 0.964, "highest_NQR_line_MHz": 0.26}, "O2": {"Vzz_1e21_V_per_m2": -1.56, "asymmetry": 0.87, "isotope": "17O", "quadrupole_coupling_size_MHz": 0.963, "highest_NQR_line_MHz": 0.26}, "O3": {"Vzz_1e21_V_per_m2": -1.4, "asymmetry": 1.0, "isotope": "17O", "quadrupole_coupling_size_MHz": 0.864, "highest_NQR_line_MHz": 0.229}}}, "structure": {"cell": {"a": 6.292, "b": 10.904, "c": 12.613, "beta": 99.54}, "sites": [["K", "4c", 0.25, 0.25, 0], ["K", "8f", 0.2326, 0.0776, 0.4998], ["Na", "4e", 0, 0.9164, 0.25], ["Th", "4e", 0, 0.2506, 0.25], ["Th", "4e", 0, 0.5833, 0.25], ["O", "8f", 0.0991, 0.4166, 0.1517], ["O", "8f", 0.151, 0.2671, 0.6521], ["O", "8f", 0.1503, 0.0995, 0.1527]], "relaxed_in": "r²SCAN", "starting_structure": "a measured one from the Crystallography Open Database"}, "ground_state": {"method": "r²SCAN", "program": "dft", "energy_above_hull_meV_per_atom": 3, "magnetic_order": "none"}, "notes_on_the_results": {"notes": ["Where the asymmetry is near 1, Vzz's sign and axis say little."]}, "run_times": {"this_property": ["r²SCAN single point with electric field gradients (24 atoms, 108 k-points): 13 s on 16 vCPUs (AMD EPYC)."]}}